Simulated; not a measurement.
{"formula": "Sr6GaN5", "space_group": "P6_3/mcm", "property": "core-level binding energy in X-ray photoemission", "of": {"line": "Sr 3d5/2"}, "method": {"name": "HSE06 without the valence electrons' spin–orbit coupling, with a core electron taken out of one atom in a supercell of 72 atoms, and the valence electrons relaxed (ΔSCF)", "program": "dft", "known_error": "In our tests without moments, this calculation in HSE06 put 15 measured lines of elements past Ti too low by 0.4 to 2.8 eV, so only differences between one element's crystals should be set against measurements."}, "notes": ["The hole leaves the supercell charged. The DFT code adds 0.33 eV for its periodic images, with the electrons' permittivity of 4.9 to 5.6 that it gives in r²SCAN.", "Counted from the valence band's top, an energy tells as much of that top as of the atom's charge, and a spectrum that is counted from the Fermi level would lie higher.", "The energies are the calculation's own, with no measured line to set their scale. In the supercell, the DFT code's search for a lower state of the electrons was off. Satellites, vibrations and surfaces are left out."], "structure": {"cell": {"a": 6.671, "c": 12.989}, "sites": [["Sr", "12k", 0.4077, 0, 0.1241], ["Ga", "2a", 0, 0, 0.25], ["N", "4d", "1/3", "2/3", 0], ["N", "6g", 0.7161, 0, 0.25]], "relaxed_in": "r²SCAN", "starting_structure": "a measured one from the Crystallography Open Database"}, "values": {"binding_energy_from_the_valence_band_top_eV": 130.59, "counted_from": "the valence band's top"}, "ground_state": {"method": "r²SCAN", "program": "dft", "energy_above_hull_meV_per_atom": 0, "magnetic_order": "none"}, "notes_on_the_results": {"notes": ["The same calculation in plain r²SCAN gives 132.47 eV. Part of that difference is the core's own, and alike in all of the element's crystals.", "The remaining notes are on the crystal's structure and ground state.", "At its size, the gap in r²SCAN is typically 20 to 40% too narrow, by our tests, and can be under half the real one."]}, "run_times": {"this_property": ["HSE06 single point (24 atoms, 24 k-points): 32 s on 16 vCPUs (AMD EPYC).", "r²SCAN DFPT permittivity and Born charges with their ground state (24 atoms, 81 k-points, 192-point k-mesh for the density and further k-points of its own for the field's response): 82 s on 16 vCPUs (AMD EPYC).", "pydefect, image-charge correction: 2 s on 4 vCPUs (AMD EPYC).", "HSE06 ΔSCF core-level binding energy from a ground state and a spin-polarised core-hole run (72 atoms, 2×2×2 k-mesh): 46 min on 32 vCPUs (Intel Xeon).", "r²SCAN single point (24 atoms, 24 k-points): 17 s on 4 vCPUs (AMD EPYC).", "r²SCAN ΔSCF core-level binding energy from a ground state and a spin-polarised core-hole run (72 atoms, 2×2×2 k-mesh): 1.8 min on 16 vCPUs (AMD EPYC).", "Together these used 26 vCPU-hours."]}}